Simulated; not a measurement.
{"series": "Selective deposition: a layer of MeSO₃H [methanesulfonic acid] on each surface", "what_changes": "the surface", "about": "These values are gathered from the members' own records, and the series may have further members that aren't given here. A pair of members is compared in the methods that have both. The methods disagree on it if two put it in opposite orders, each by more than any stated margin, and it's otherwise too close to tell if one is within that margin. Signs are counted likewise. A percentage is null where the mean size is within the margin. Agreement between methods doesn't show that they're right.", "quantities": [{"quantity": "the energy of adding the first molecule, in eV", "methods_and_checks": [{"for": ["amorphous Al₂O₃ with 7.2 OH per nm²", "amorphous HfO₂ with 6.7 OH per nm²", "amorphous SiO₂ with 4.1 OH per nm²", "amorphous Si₃N₄ with 4.3 NH₂ and 4.3 NH per nm²", "methylated amorphous SiO₂ (a model of SiOCH), with 2.8 Si–CH₃ and 1.4 OH per nm²"], "about": "Plane-wave PAW DFT on slabs in the DFT code, with no zero-point terms. Learned potentials proposed the packings, r²SCAN+rVV10 relaxed them, and any other method is a single point on those. Each energy is that of its own equation, and the full layer is by our own criterion. A lower packing may exist. This method's transition states missed our check against measurements: r²SCAN+rVV10 put 18 of 19, mostly of small molecules on silicon and metals, lower against the gas than experiments do, and was off by 0.38 eV on average (76% of their mean size, or 3.7 decades in a rate at 250 °C), and rev-vdW-DF2 by 0.30 eV (59%). A second check judged r²SCAN+rVV10's mean errors by pass marks that we fixed beforehand. Its measurements are mostly of small molecules, and its desorptions mostly of weakly bound ones, near 200 K. The 55 free-energy barriers to desorption from metals were 22% off, mostly too high, which passes, but is no better than guessing one value for all (rev-vdW-DF2 was 30% off, mostly too low, and misses). Without Au and Ag r²SCAN+rVV10's error is 32%, which would miss. The 31 on bare oxides and graphite were 18% off, which passes (rev-vdW-DF2 was 29% off, and misses). The 20 prefactors of desorption were 1.5 decades off, mostly too high, which only just passes, but is no better than guessing one value for all. The 16 free-energy barriers to a first reaction on metals were 26% off, mostly too low, which misses (rev-vdW-DF2 was 26% off, mostly too low, and misses). The 14 free-energy barriers to a layer's decomposition on metals were 51% off, mostly too high, which misses, and is no better than guessing one value for all (rev-vdW-DF2 was 50% off, and misses). The worst was four times too high, in a perfect layer that left its fragments no free site, and 3 more layers gave no value. The 10 chances that a precursor reacts at a collision were 4.2 decades off, too high in 8, which misses, and is no better than guessing one value for all (rev-vdW-DF2 was 4.0 decades off, too high in 8, and misses). About half of those references are our estimates from the dose that saturates a face, whereas the calculation is for its best site. The 12 chances that H₂ or CH₄ reacts at a collision with a metal were 1.6 decades off, too high in 12, which passes (rev-vdW-DF2 was 1.0 decades off, too high in 10, and passes). The 43 full layers' densities were 27% off, which misses. On metals the outcome was right for 42 of 43 molecules that react on heating, and 18 of 27 that leave whole, which misses. Another 5 of its slowest cases hadn't ended. No rate was checked for a precursor of Mo, Ru or Hf, on a native oxide, or for any precursor on a layer. These are calculated steps on ideal slabs, and no forecast of whether or where a film grows, even where the methods agree. A rule that we built on such steps called 22 of 50 published cases of selective deposition rightly (44%), where always saying “no selectivity” gets 25."}, {"for": ["bare Cu(111)", "bare Mo(110)", "bare Ru(0001)", "bare TiN(100)", "bare W(110)"], "about": "Plane-wave PAW DFT on slabs in the DFT code, with no zero-point terms. Learned potentials proposed the packings, r²SCAN+rVV10 relaxed them, and any other method is a single point on those. Each energy is that of its own equation, and the full layer is by our own criterion. A lower packing may exist. This method's transition states missed our check against measurements: r²SCAN+rVV10 put 18 of 19, mostly of small molecules on silicon and metals, lower against the gas than experiments do, and was off by 0.38 eV on average (76% of their mean size, or 3.7 decades in a rate at 250 °C), and rev-vdW-DF2 by 0.30 eV (59%). A second check judged r²SCAN+rVV10's mean errors by pass marks that we fixed beforehand. Its measurements are mostly of small molecules, and its desorptions mostly of weakly bound ones, near 200 K. The 55 free-energy barriers to desorption from metals were 22% off, mostly too high, which passes, but is no better than guessing one value for all (rev-vdW-DF2 was 30% off, mostly too low, and misses). Without Au and Ag r²SCAN+rVV10's error is 32%, which would miss. The 31 on bare oxides and graphite were 18% off, which passes (rev-vdW-DF2 was 29% off, and misses). The 20 prefactors of desorption were 1.5 decades off, mostly too high, which only just passes, but is no better than guessing one value for all. The 16 free-energy barriers to a first reaction on metals were 26% off, mostly too low, which misses (rev-vdW-DF2 was 26% off, mostly too low, and misses). The 14 free-energy barriers to a layer's decomposition on metals were 51% off, mostly too high, which misses, and is no better than guessing one value for all (rev-vdW-DF2 was 50% off, and misses). The worst was four times too high, in a perfect layer that left its fragments no free site, and 3 more layers gave no value. The 10 chances that a precursor reacts at a collision were 4.2 decades off, too high in 8, which misses, and is no better than guessing one value for all (rev-vdW-DF2 was 4.0 decades off, too high in 8, and misses). About half of those references are our estimates from the dose that saturates a face, whereas the calculation is for its best site. The 12 chances that H₂ or CH₄ reacts at a collision with a metal were 1.6 decades off, too high in 12, which passes (rev-vdW-DF2 was 1.0 decades off, too high in 10, and passes). The 43 full layers' densities were 27% off, which misses. On metals the outcome was right for 42 of 43 molecules that react on heating, and 18 of 27 that leave whole, which misses. Another 5 of its slowest cases hadn't ended. No rate was checked for a precursor of Mo, Ru or Hf, on a native oxide, or for any precursor on a layer. The agreement is also counted without RPBE, for lack of a dispersion term. These are calculated steps on ideal slabs, and no forecast of whether or where a film grows, even where the methods agree. A rule that we built on such steps called 22 of 50 published cases of selective deposition rightly (44%), where always saying “no selectivity” gets 25."}], "members": [{"member": "amorphous Al₂O₃ with 7.2 OH per nm²", "note": "MeSO₃H + OH* → CH₃SO₃* + H₂O, up to 3.6 per nm².", "r²SCAN+rVV10": -1.38, "rev-vdW-DF2": -1.18, "optB88-vdW": -1.31, "HSE06-D3(BJ)": -1.46, "ωB97M-V": -1.51}, {"member": "amorphous HfO₂ with 6.7 OH per nm²", "note": "MeSO₃H + OH* → CH₃SO₃* + H₂O, up to 4.2 per nm².", "r²SCAN+rVV10": -1.36, "rev-vdW-DF2": -1.18, "optB88-vdW": -1.28, "HSE06-D3(BJ)": -1.43, "ωB97M-V": -1.43}, {"member": "amorphous SiO₂ with 4.1 OH per nm²", "note": "MeSO₃H + OH* → CH₃SO₃* + H₂O, up to 3.4 per nm².", "r²SCAN+rVV10": -0.46, "rev-vdW-DF2": -0.4, "optB88-vdW": -0.51, "HSE06-D3(BJ)": -0.53, "ωB97M-V": -0.5}, {"member": "amorphous Si₃N₄ with 4.3 NH₂ and 4.3 NH per nm²", "note": "MeSO₃H + NH₂* → CH₃SO₃* + NH₃, up to 3.4 per nm².", "r²SCAN+rVV10": -1.12, "rev-vdW-DF2": -1.02, "optB88-vdW": -1.16, "HSE06-D3(BJ)": -1.19, "ωB97M-V": -1.2}, {"member": "bare Cu(111)", "note": "MeSO₃H → CH₃SO₃* + ½ H₂ (scission of its O–H bond), up to 5.4 per nm².", "r²SCAN+rVV10": -1.39, "rev-vdW-DF2": -0.95, "optB88-vdW": -1.07, "RPBE": 0.04}, {"member": "bare Mo(110)", "note": "MeSO₃H → CH₃SO₃* + ½ H₂ (scission of its O–H bond), up to 5.9 per nm².", "r²SCAN+rVV10": -2.76, "rev-vdW-DF2": -2.5, "optB88-vdW": -2.6, "RPBE": -1.44}, {"member": "bare Ru(0001)", "note": "MeSO₃H → CH₃SO₃* + ½ H₂ (scission of its O–H bond), up to 5.7 per nm².", "r²SCAN+rVV10": -2.24, "rev-vdW-DF2": -1.87, "optB88-vdW": -1.96, "RPBE": -0.77}, {"member": "bare TiN(100)", "note": "MeSO₃H → CH₃SO₃* + ½ H₂ (scission of its O–H bond at the face's N), up to 5.6 per nm². Its own record lists a doubt.", "r²SCAN+rVV10": -3.04, "rev-vdW-DF2": -2.67, "optB88-vdW": -2.86, "RPBE": -1.79}, {"member": "bare W(110)", "note": "MeSO₃H → CH₃SO₃* + ½ H₂ (scission of its O–H bond), up to 6.1 per nm².", "r²SCAN+rVV10": -2.69, "rev-vdW-DF2": -2.42, "optB88-vdW": -2.52, "RPBE": -1.35}, {"member": "methylated amorphous SiO₂ (a model of SiOCH), with 2.8 Si–CH₃ and 1.4 OH per nm²", "note": "MeSO₃H + OH* → CH₃SO₃* + H₂O, up to 0.7 per nm². Its own record lists a doubt.", "r²SCAN+rVV10": -0.25, "rev-vdW-DF2": -0.2, "optB88-vdW": -0.32, "HSE06-D3(BJ)": -0.31, "ωB97M-V": -0.31}], "agreement": {"margin": 0.03, "all methods but RPBE": {"on_each_member's_sign": {"agree": 10, "disagree": 0}, "on_each_pair's_order": {"agree": 41, "disagree": 1, "too_close_to_tell": 3}}, "all methods": {"on_each_member's_sign": {"agree": 9, "disagree": 1}, "on_each_pair's_order": {"agree": 41, "disagree": 1, "too_close_to_tell": 3}}, "rev-vdW-DF2 against r²SCAN+rVV10": {"on_each_member's_sign": {"agree": 10, "disagree": 0}, "on_each_pair's_order": {"agree": 41, "disagree": 1, "too_close_to_tell": 3}, "mean_difference": 0.23, "mean_absolute_difference_as_percent_of_the_mean_size": 13.8, "mean_absolute_difference_in_changes_between_members_as_percent_of_their_mean_size": 14.2}, "optB88-vdW against r²SCAN+rVV10": {"on_each_member's_sign": {"agree": 10, "disagree": 0}, "on_each_pair's_order": {"agree": 41, "disagree": 1, "too_close_to_tell": 3}, "mean_difference": 0.11, "mean_absolute_difference_as_percent_of_the_mean_size": 8.5, "mean_absolute_difference_in_changes_between_members_as_percent_of_their_mean_size": 14.1}, "HSE06-D3(BJ) against r²SCAN+rVV10": {"on_each_member's_sign": {"agree": 5, "disagree": 0}, "on_each_pair's_order": {"agree": 9, "disagree": 0, "too_close_to_tell": 1}, "mean_difference": -0.07, "mean_absolute_difference_as_percent_of_the_mean_size": 7.7, "mean_absolute_difference_in_changes_between_members_as_percent_of_their_mean_size": 1.3}, "ωB97M-V against r²SCAN+rVV10": {"on_each_member's_sign": {"agree": 5, "disagree": 0}, "on_each_pair's_order": {"agree": 9, "disagree": 0, "too_close_to_tell": 1}, "mean_difference": -0.076, "mean_absolute_difference_as_percent_of_the_mean_size": 8.3, "mean_absolute_difference_in_changes_between_members_as_percent_of_their_mean_size": 6.3}, "RPBE against r²SCAN+rVV10": {"on_each_member's_sign": {"agree": 4, "disagree": 1}, "on_each_pair's_order": {"agree": 10, "disagree": 0}, "mean_difference": 1.36, "mean_absolute_difference_as_percent_of_the_mean_size": 56.2, "mean_absolute_difference_in_changes_between_members_as_percent_of_their_mean_size": 14.4}}}, {"quantity": "the mean energy of adding a molecule, up to the full layer, in eV", "methods_and_checks": [{"for": ["amorphous Al₂O₃ with 7.2 OH per nm²", "amorphous HfO₂ with 6.7 OH per nm²", "amorphous SiO₂ with 4.1 OH per nm²", "amorphous Si₃N₄ with 4.3 NH₂ and 4.3 NH per nm²", "methylated amorphous SiO₂ (a model of SiOCH), with 2.8 Si–CH₃ and 1.4 OH per nm²"], "about": "Plane-wave PAW DFT on slabs in the DFT code, with no zero-point terms. Learned potentials proposed the packings, r²SCAN+rVV10 relaxed them, and any other method is a single point on those. Each energy is that of its own equation, and the full layer is by our own criterion. A lower packing may exist. This method's transition states missed our check against measurements: r²SCAN+rVV10 put 18 of 19, mostly of small molecules on silicon and metals, lower against the gas than experiments do, and was off by 0.38 eV on average (76% of their mean size, or 3.7 decades in a rate at 250 °C), and rev-vdW-DF2 by 0.30 eV (59%). A second check judged r²SCAN+rVV10's mean errors by pass marks that we fixed beforehand. Its measurements are mostly of small molecules, and its desorptions mostly of weakly bound ones, near 200 K. The 55 free-energy barriers to desorption from metals were 22% off, mostly too high, which passes, but is no better than guessing one value for all (rev-vdW-DF2 was 30% off, mostly too low, and misses). Without Au and Ag r²SCAN+rVV10's error is 32%, which would miss. The 31 on bare oxides and graphite were 18% off, which passes (rev-vdW-DF2 was 29% off, and misses). The 20 prefactors of desorption were 1.5 decades off, mostly too high, which only just passes, but is no better than guessing one value for all. The 16 free-energy barriers to a first reaction on metals were 26% off, mostly too low, which misses (rev-vdW-DF2 was 26% off, mostly too low, and misses). The 14 free-energy barriers to a layer's decomposition on metals were 51% off, mostly too high, which misses, and is no better than guessing one value for all (rev-vdW-DF2 was 50% off, and misses). The worst was four times too high, in a perfect layer that left its fragments no free site, and 3 more layers gave no value. The 10 chances that a precursor reacts at a collision were 4.2 decades off, too high in 8, which misses, and is no better than guessing one value for all (rev-vdW-DF2 was 4.0 decades off, too high in 8, and misses). About half of those references are our estimates from the dose that saturates a face, whereas the calculation is for its best site. The 12 chances that H₂ or CH₄ reacts at a collision with a metal were 1.6 decades off, too high in 12, which passes (rev-vdW-DF2 was 1.0 decades off, too high in 10, and passes). The 43 full layers' densities were 27% off, which misses. On metals the outcome was right for 42 of 43 molecules that react on heating, and 18 of 27 that leave whole, which misses. Another 5 of its slowest cases hadn't ended. No rate was checked for a precursor of Mo, Ru or Hf, on a native oxide, or for any precursor on a layer. These are calculated steps on ideal slabs, and no forecast of whether or where a film grows, even where the methods agree. A rule that we built on such steps called 22 of 50 published cases of selective deposition rightly (44%), where always saying “no selectivity” gets 25."}, {"for": ["bare Cu(111)", "bare Mo(110)", "bare Ru(0001)", "bare TiN(100)", "bare W(110)"], "about": "Plane-wave PAW DFT on slabs in the DFT code, with no zero-point terms. Learned potentials proposed the packings, r²SCAN+rVV10 relaxed them, and any other method is a single point on those. Each energy is that of its own equation, and the full layer is by our own criterion. A lower packing may exist. This method's transition states missed our check against measurements: r²SCAN+rVV10 put 18 of 19, mostly of small molecules on silicon and metals, lower against the gas than experiments do, and was off by 0.38 eV on average (76% of their mean size, or 3.7 decades in a rate at 250 °C), and rev-vdW-DF2 by 0.30 eV (59%). A second check judged r²SCAN+rVV10's mean errors by pass marks that we fixed beforehand. Its measurements are mostly of small molecules, and its desorptions mostly of weakly bound ones, near 200 K. The 55 free-energy barriers to desorption from metals were 22% off, mostly too high, which passes, but is no better than guessing one value for all (rev-vdW-DF2 was 30% off, mostly too low, and misses). Without Au and Ag r²SCAN+rVV10's error is 32%, which would miss. The 31 on bare oxides and graphite were 18% off, which passes (rev-vdW-DF2 was 29% off, and misses). The 20 prefactors of desorption were 1.5 decades off, mostly too high, which only just passes, but is no better than guessing one value for all. The 16 free-energy barriers to a first reaction on metals were 26% off, mostly too low, which misses (rev-vdW-DF2 was 26% off, mostly too low, and misses). The 14 free-energy barriers to a layer's decomposition on metals were 51% off, mostly too high, which misses, and is no better than guessing one value for all (rev-vdW-DF2 was 50% off, and misses). The worst was four times too high, in a perfect layer that left its fragments no free site, and 3 more layers gave no value. The 10 chances that a precursor reacts at a collision were 4.2 decades off, too high in 8, which misses, and is no better than guessing one value for all (rev-vdW-DF2 was 4.0 decades off, too high in 8, and misses). About half of those references are our estimates from the dose that saturates a face, whereas the calculation is for its best site. The 12 chances that H₂ or CH₄ reacts at a collision with a metal were 1.6 decades off, too high in 12, which passes (rev-vdW-DF2 was 1.0 decades off, too high in 10, and passes). The 43 full layers' densities were 27% off, which misses. On metals the outcome was right for 42 of 43 molecules that react on heating, and 18 of 27 that leave whole, which misses. Another 5 of its slowest cases hadn't ended. No rate was checked for a precursor of Mo, Ru or Hf, on a native oxide, or for any precursor on a layer. The agreement is also counted without RPBE, for lack of a dispersion term. These are calculated steps on ideal slabs, and no forecast of whether or where a film grows, even where the methods agree. A rule that we built on such steps called 22 of 50 published cases of selective deposition rightly (44%), where always saying “no selectivity” gets 25."}], "members": [{"member": "amorphous Al₂O₃ with 7.2 OH per nm²", "note": "MeSO₃H + OH* → CH₃SO₃* + H₂O, up to 3.6 per nm².", "r²SCAN+rVV10": -0.99, "rev-vdW-DF2": -0.88, "optB88-vdW": -1.01, "HSE06-D3(BJ)": -1.14, "ωB97M-V": -1.08}, {"member": "amorphous HfO₂ with 6.7 OH per nm²", "note": "MeSO₃H + OH* → CH₃SO₃* + H₂O, up to 4.2 per nm².", "r²SCAN+rVV10": -0.99, "rev-vdW-DF2": -0.82, "optB88-vdW": -0.96, "HSE06-D3(BJ)": -1.09, "ωB97M-V": -1.12}, {"member": "amorphous SiO₂ with 4.1 OH per nm²", "note": "MeSO₃H + OH* → CH₃SO₃* + H₂O, up to 3.4 per nm².", "r²SCAN+rVV10": -0.19, "rev-vdW-DF2": -0.14, "optB88-vdW": -0.28, "HSE06-D3(BJ)": -0.26, "ωB97M-V": -0.27}, {"member": "amorphous Si₃N₄ with 4.3 NH₂ and 4.3 NH per nm²", "note": "MeSO₃H + NH₂* → CH₃SO₃* + NH₃, up to 3.4 per nm².", "r²SCAN+rVV10": -0.96, "rev-vdW-DF2": -0.87, "optB88-vdW": -1.01, "HSE06-D3(BJ)": -1.01, "ωB97M-V": -1.02}, {"member": "bare Cu(111)", "note": "MeSO₃H → CH₃SO₃* + ½ H₂ (scission of its O–H bond), up to 5.4 per nm².", "r²SCAN+rVV10": -1.25, "rev-vdW-DF2": -0.83, "optB88-vdW": -1.02, "RPBE": 0.51}, {"member": "bare Mo(110)", "note": "MeSO₃H → CH₃SO₃* + ½ H₂ (scission of its O–H bond), up to 5.9 per nm².", "r²SCAN+rVV10": -2.52, "rev-vdW-DF2": -2.23, "optB88-vdW": -2.41}, {"member": "bare Ru(0001)", "note": "MeSO₃H → CH₃SO₃* + ½ H₂ (scission of its O–H bond), up to 5.7 per nm².", "r²SCAN+rVV10": -2.1, "rev-vdW-DF2": -1.69, "optB88-vdW": -1.82, "RPBE": -0.15}, {"member": "bare TiN(100)", "note": "MeSO₃H → CH₃SO₃* + ½ H₂ (scission of its O–H bond at the face's N), up to 5.6 per nm². Its own record lists a doubt.", "r²SCAN+rVV10": -2.96, "rev-vdW-DF2": -2.56, "optB88-vdW": -2.83, "RPBE": -1.15}, {"member": "bare W(110)", "note": "MeSO₃H → CH₃SO₃* + ½ H₂ (scission of its O–H bond), up to 6.1 per nm².", "r²SCAN+rVV10": -2.38, "rev-vdW-DF2": -2.07, "optB88-vdW": -2.24, "RPBE": -0.58}, {"member": "methylated amorphous SiO₂ (a model of SiOCH), with 2.8 Si–CH₃ and 1.4 OH per nm²", "note": "MeSO₃H + OH* → CH₃SO₃* + H₂O, up to 0.7 per nm². Its own record lists a doubt.", "r²SCAN+rVV10": -0.25, "rev-vdW-DF2": -0.2, "optB88-vdW": -0.32, "HSE06-D3(BJ)": -0.31, "ωB97M-V": -0.31}], "agreement": {"margin": 0.03, "all methods but RPBE": {"on_each_member's_sign": {"agree": 10, "disagree": 0}, "on_each_pair's_order": {"agree": 39, "disagree": 4, "too_close_to_tell": 2}}, "all methods": {"on_each_member's_sign": {"agree": 9, "disagree": 1}, "on_each_pair's_order": {"agree": 39, "disagree": 4, "too_close_to_tell": 2}}, "rev-vdW-DF2 against r²SCAN+rVV10": {"on_each_member's_sign": {"agree": 10, "disagree": 0}, "on_each_pair's_order": {"agree": 39, "disagree": 2, "too_close_to_tell": 4}, "mean_difference": 0.23, "mean_absolute_difference_as_percent_of_the_mean_size": 15.8, "mean_absolute_difference_in_changes_between_members_as_percent_of_their_mean_size": 15.8}, "optB88-vdW against r²SCAN+rVV10": {"on_each_member's_sign": {"agree": 10, "disagree": 0}, "on_each_pair's_order": {"agree": 40, "disagree": 0, "too_close_to_tell": 5}, "mean_difference": 0.069, "mean_absolute_difference_as_percent_of_the_mean_size": 7.9, "mean_absolute_difference_in_changes_between_members_as_percent_of_their_mean_size": 13.4}, "HSE06-D3(BJ) against r²SCAN+rVV10": {"on_each_member's_sign": {"agree": 5, "disagree": 0}, "on_each_pair's_order": {"agree": 7, "disagree": 0, "too_close_to_tell": 3}, "mean_difference": -0.086, "mean_absolute_difference_as_percent_of_the_mean_size": 12.7, "mean_absolute_difference_in_changes_between_members_as_percent_of_their_mean_size": 10.3}, "ωB97M-V against r²SCAN+rVV10": {"on_each_member's_sign": {"agree": 5, "disagree": 0}, "on_each_pair's_order": {"agree": 7, "disagree": 0, "too_close_to_tell": 3}, "mean_difference": -0.084, "mean_absolute_difference_as_percent_of_the_mean_size": 12.4, "mean_absolute_difference_in_changes_between_members_as_percent_of_their_mean_size": 7.3}, "RPBE against r²SCAN+rVV10": {"on_each_member's_sign": {"agree": 3, "disagree": 1}, "on_each_pair's_order": {"agree": 6, "disagree": 0}, "mean_difference": 1.83, "mean_absolute_difference_as_percent_of_the_mean_size": 84.2, "mean_absolute_difference_in_changes_between_members_as_percent_of_their_mean_size": 10.7}}}]}